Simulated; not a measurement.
{"formula": "Ta3SI7", "space_group": "P3m1", "property": "band gap", "method": {"name": "HSE06, without phonons or spin–orbit coupling, but for the values that name the coupling", "program": "dft", "known_error": "We have no test on such crystals, and in our tests on other compounds of early transition metals HSE06 was usually wider than the measured gap, mostly an edge of absorption, by 0.4 to 1.0 eV."}, "notes": ["The change that spin–orbit coupling makes to the gap is from HSE06 made self-consistent with it."], "values": {"band_gap_eV": 1.25, "gap_type": "direct", "valence_top_at": "Γ", "conduction_bottom_at": "Γ", "least_direct_gap_eV": 1.25, "band_gap_with_spin_orbit_eV": 1.21, "least_direct_gap_with_spin_orbit_eV": 1.21}, "structure": {"cell": {"a": 7.567, "c": 6.769}, "sites": [["Ta", "3d", 0.1283, 0.8717, 0], ["S", "1a", 0, 0, 0.2545], ["I", "1b", "1/3", "2/3", 0.7878], ["I", "3d", 0.5022, 0.4978, 0.2289], ["I", "3d", 0.8312, 0.1688, 0.7255]], "relaxed_in": "r²SCAN+rVV10", "starting_structure": "a calculated one, made by putting other elements into a structure from the Materials Project or the Crystallography Open Database and relaxing it with the learned potential PET-OMat"}, "ground_state": {"method": "r²SCAN+rVV10", "program": "dft", "energy_above_hull_meV_per_atom": 0, "band_gap_eV": 0.73, "band_gap_with_spin_orbit_eV": 0.7, "magnetic_order": "none"}, "run_times": {"this_property": ["HSE06 single point with band energies (11 atoms, 48 k-points, bands at 1 k-point): 20 s on 16 vCPUs (AMD EPYC).", "HSE06 single point (11 atoms, 18 k-points): 11 s on 16 vCPUs (Intel Xeon).", "HSE06+SOC single point (11 atoms, 18 k-points): 2.7 min on 16 vCPUs (Intel Xeon).", "Together these used 51 vCPU-minutes."]}}